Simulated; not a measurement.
{"formula": "MgCuSn", "space_group": "P6_3mc", "property": "optical response and colour of a metal", "method": {"name": "r²SCAN", "program": "dft", "known_error": "In our tests on 21 metals, its reflectance near 633 nm missed the measured one by 4 percentage points in the median, but by 19 to 28 in copper, TiN and AuAl₂, and in an earlier test by 38 in VN."}, "notes": ["The spectrum is that of independent particles, without local fields or spin–orbit coupling. The free electrons' damping isn't calculated, but taken as 0.1 eV. The transitions between bands are smeared by 0.1 eV, and their lifetimes, which would smooth peaks and dips, are left out.", "A reflectance is a flat surface's at normal incidence, and the colour is that of its mirror reflection in daylight. They and ε are means over polarisations. The film is free-standing and has that mean ε, and the sunlight is AM1.5G. The sphere is far smaller than the wavelength, and a value for a range is a mean over photon energy. The dip is the lowest clear local minimum from 390 to 750 nm, and its place is only rough.", "r²SCAN puts the filled d bands of Cu too high, so any transitions from them begin too low, in a true metal by some tenths of an eV.", "The lowest plasmon is taken as the first energy at which ε₁ rises through zero with an ε₂ under 2, or under 5 if that zero is sharp. The strongest peak of energy loss can lie far higher. Over 8 eV ε₁ often grazes zero, so the plasmon can be many eV wide, and another zero could have counted. Its energy hasn't been tested against measurement."], "structure": {"cell": {"a": 4.342, "c": 7.138}, "sites": [["Mg", "2a", 0, 0, 0], ["Cu", "2b", "1/3", "2/3", 0.1395], ["Sn", "2b", "1/3", "2/3", 0.7621]], "relaxed_in": "r²SCAN", "starting_structure": "a calculated one from the Open Quantum Materials Database"}, "values": {"unscreened_plasma_energy_of_free_electrons_eV": 6.62, "least_unscreened_plasma_energy_over_polarisations_eV": 6.52, "polarisation_of_plasmon_and_onset": "none, as they are those of the mean ε", "lowest_plasmon_eV": 13.66, "interband_onset_eV": null, "reflectance_percent": {"450 nm": 61, "550 nm": 46, "633 nm": 46, "650 nm": 44}, "permittivity_at_633_nm": {"ε1": 2.8, "ε2": 15}, "dip_in_reflectance": {"wavelength_nm": 680, "reflectance_percent": 42}, "interband_ε2": {"0.5 eV": 29, "0.75 eV": 13, "1 eV": 18, "1.25 eV": 12, "1.5 eV": 12, "2 eV": 15, "3 eV": 15, "5 eV": 4.8}, "colour_CIELAB": {"L*": 75, "a*": 1, "b*": -11, "C*": 11}, "sunlight_absorbed_by_an_opaque_piece_percent": 36, "daylight_through_a_10_nm_film_percent": 25, "width_of_hyperbolic_range_eV": 0.0, "absorption_of_a_small_sphere_in_water_um2_per_um3": {"400 to 700 nm": 14, "700 to 1350 nm": 7.8}, "mean_interband_ε2_from_800_to_2500_nm": 15}, "ground_state": {"method": "r²SCAN", "program": "dft", "energy_above_hull_meV_per_atom": 94, "magnetic_order": "none"}, "notes_on_the_results": {"notes": ["The free electrons' plasma energy is 6.62 eV (6.5 across c and 6.8 along c). The mean ε₁ first rises through zero at 1.79 eV, but with an ε₂ of 10 that is too damped to count as a plasmon. The lowest zero that is sharp, or has little loss, is the plasmon at 13.66 eV.", "Up to 8 eV, the mean ε₂ of the transitions between bands has a local peak of 26 at 2.5 eV. It is already over 1 at 0.3 eV, the lowest energy that is looked at, so no onset is given. A clear window, in which it stays under 1 just above the plasmon, is looked for only where the plasmon lies under 5 eV.", "At 633 nm, depending on the polarisation, it reflects 44% across c and 50% along c, a contrast of 6 points.", "Between 0.5 and 5 eV, a small sphere of it in water absorbs with its most prominent peak at 1.72 eV, where its cross-section for each volume is 19 μm² per μm³ and ε is −3.0 + 8.6i. By 5 eV that cross-section has risen further, to 97. The sphere's plasmon needs ε₁ near −3.5 and a small ε₂.", "From 2.45 eV to 2.54 eV, ε₁ is negative for one polarisation and positive for another. But to count as hyperbolic it has to be larger in size than ε₂ in both, and no such range is 0.05 eV wide. Within that stretch it comes nearest at 2.49 eV, where ε is 2.7 + 25i across c and −3.7 + 29i along c.", "The remaining notes are on the crystal's structure and ground state.", "The crystal lies 94 meV per atom above another structure of this formula, one from the Materials Project in space group F-43m."]}, "run_times": {"this_property": ["r²SCAN single point with independent-particle optics (6 atoms, 600 k-points, 79 bands, k·p interpolation between the k-points): 65 s on 4 vCPUs (Intel Xeon)."]}}